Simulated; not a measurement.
{"formula": "W2PdPt3", "space_group": "Pmm2", "property": "relaxed structure and formation energy", "method": {"name": "r²SCAN", "program": "our DFT code", "known_error": "On alloys and other crystals with few anions or none in our tests, it missed measured formation enthalpies by 0.05 eV per atom and volumes by 1.5% on average. Its competing phases and elements may have used any of our builds. Put on one zero, their energies agreed within 0.13 meV per atom in nine of ten, but about one magnetic run in fifty ended in another state."}, "notes": ["A learned potential took the relaxation's first steps, and DFT finished it. No distortion of lower symmetry was looked for, except any that an order of spins or orbitals brings, so the crystal may be unstable against one.", "The values with spin–orbit coupling rest on a further run, with no atom moved. All the others leave it out. In our tests on six compounds, our DFT code and VASP differed by 0.01 eV per atom on average in the coupling's effect on the formation energy.", "The hull is built from a list of measured and predicted phases of these elements, in the same method. Most of those were relaxed by a learned potential and then loosely by DFT, which in a few left the potential's cell as it was.", "In our tests the cohesive energies of 22 transition metals missed by 0.4 eV per atom on average, and a compound carries its elements' errors in proportion.", "The states at the Fermi level are averaged over about 0.1 eV.", "A label such as W1 counts that element's sites, in the structure's order.", "The formation energy is relative to bcc W, fcc Pd (ferromagnetic in r²SCAN, unlike the real metal; the moments lower that metal by about 10 meV per Pd atom) and fcc Pt.", "Our list of phases has no other structure of this formula, so none was compared."], "structure": {"cell": {"a": 2.769, "b": 3.952, "c": 8.269}, "sites": [["W", "1a", 0, 0, 0], ["W", "1d", 0.5, 0.5, 0.4995], ["Pd", "1a", 0, 0, 0.6657], ["Pt", "1a", 0, 0, 0.3402], ["Pt", "1d", 0.5, 0.5, 0.1627], ["Pt", "1d", 0.5, 0.5, 0.8335]], "relaxed_in": "r²SCAN", "before_relaxation": {"source": "a calculated one from the Open Quantum Materials Database", "space_group": "Pmm2", "cell": {"a": 2.791, "b": 3.979, "c": 8.343}, "sites": [["W", "1a", 0, 0, 0], ["W", "1d", 0.5, 0.5, 0.4984], ["Pd", "1a", 0, 0, 0.665], ["Pt", "1a", 0, 0, 0.3395], ["Pt", "1d", 0.5, 0.5, 0.1627], ["Pt", "1d", 0.5, 0.5, 0.8336]]}}, "values": {"formation_energy_eV_per_atom": -0.285, "energy_above_hull_meV_per_atom": 0, "cohesive_energy_eV_per_atom": 6.47, "band_gap_eV": 0.0, "states_at_fermi_level_per_eV_per_atom": 0.54, "unenhanced_sommerfeld_coefficient_mJ_per_K2_per_mol_of_atoms": 1.28, "density_g_per_cm3": 19.44, "volume_Å3_per_atom": 15.08, "magnetic_order": "none", "formation_energy_with_spin_orbit_eV_per_atom": -0.264, "band_gap_with_spin_orbit_eV": 0.0, "states_at_fermi_level_with_spin_orbit_per_eV_per_atom": 0.54, "dimensions_of_bonding": 3, "is_polar": true, "nearest_neighbours_Å": {"Pd–Pt": 2.69, "Pt–Pt": 2.72, "W–Pt": 2.75}, "neighbours": {"W1": "9 Pt (4 at 2.76, 4 at 2.78 and 1 at 2.81 Å), 1 Pd at 2.76 Å and 2 W at 2.77 Å [cuboctahedron]", "W2": "6 Pt (4 at 2.75, 1 at 2.76 and 1 at 2.78 Å), 2 W at 2.77 Å and 4 Pd at 2.78 Å [cuboctahedron]", "Pd": "5 Pt (1 at 2.69 and 4 at 2.78 Å), 5 W (1 at 2.76 and 4 at 2.78 Å) and 2 Pd at 2.77 Å [cuboctahedron]", "Pt1": "1 Pd at 2.69 Å, 5 W (4 at 2.75 and 1 at 2.81 Å) and 6 Pt (2 at 2.77 and 4 at 2.82 Å) [cuboctahedron]", "Pt2": "7 Pt (1 at 2.72, 2 at 2.77 and 4 at 2.82 Å) and 5 W (4 at 2.76 and 1 at 2.78 Å) [cuboctahedron]", "Pt3": "3 Pt (1 at 2.72 and 2 at 2.77 Å), 5 W (1 at 2.76 and 4 at 2.78 Å) and 4 Pd at 2.78 Å [cuboctahedron]"}, "lowest_mixture_of_other_formulas": [{"formula": "WPt2", "space_group": "Immm", "share_of_atoms": 0.5, "formation_energy_eV_per_atom": -0.348, "structure_is_from": "the Materials Project"}, {"formula": "WPdPt", "space_group": "Imm2", "share_of_atoms": 0.5, "formation_energy_eV_per_atom": -0.22, "structure_is_from": "OQMD"}], "energy_above_that_mixture_meV_per_atom": -1}, "notes_on_the_results": {"notes": ["No lower state came from starting with parallel or opposed spins."]}, "run_times": {"relaxation_and_ground_state": ["The learned potential PET-MAD, first guess at the structure, which DFT may not use (6 atoms): 8 s on 4 vCPUs (Intel Xeon).", "Our DFT code, r²SCAN single point, 10 runs: from 9 s (6 atoms, 324 k-points, light settings) to 44 s (12 atoms, 200 k-points, spin-polarised, light settings) on 4 vCPUs (AMD EPYC), summing to 3.1 min.", "Our DFT code, r²SCAN single point, 3 runs (12 atoms, spin-polarised, light settings): from 15 s (162 k-points) to 21 s (180 k-points) on 16 vCPUs (AMD EPYC), summing to 56 s.", "Our DFT code, r²SCAN relaxation (6 atoms, 420 k-points, 5 steps): 26 s on 4 vCPUs (AMD EPYC).", "Our DFT code, r²SCAN relaxation (6 atoms, 936 k-points, 4 steps): 15 s on 16 vCPUs (AMD EPYC).", "Our DFT code, r²SCAN single point with band energies (6 atoms, 480 k-points, bands at 408 k-points): 16 s on 16 vCPUs (AMD EPYC).", "Our DFT code, r²SCAN single point with density of states (6 atoms, 216 k-points, 1,728-point k-mesh for the density of states): 29 s on 4 vCPUs (AMD EPYC).", "Our DFT code, r²SCAN+SOC single point with density of states (6 atoms, 216 k-points, 1,728-point k-mesh for the density of states): 28 s on 16 vCPUs (AMD EPYC).", "Together these used 47 vCPU-minutes."]}}